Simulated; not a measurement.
{"title": "Sb dissolved in WSi₂", "series": ["Guests in WSi₂, between the sites", "Guests in WSi₂, on the Si site", "Guests in WSi₂, on the W site", "Sb in silicides, between the sites", "Sb in silicides, on a metal's site", "Sb in silicides, on a non-metal's site"], "method": "Plane-wave PAW DFT in our DFT code, in a neutral periodic cell of the ideal crystal, of fixed size, at 0 K, with no zero-point energy or spin–orbit coupling. The learned potential PET-OMat-S 1.0 proposed starting structures, and gives none of the values. r²SCAN relaxed them with quicker settings: a 2×2×2 k-mesh, a smearing of 0.2 eV, coarser grids, larger cores for a host's late metals, and plane waves that fade out around 390 eV. r²SCAN's energies are single points at those structures, on a 5×5×5 mesh (interpolated from a coarser one) with that cutoff at 390 eV and a search for lower electronic and magnetic states, and are extrapolated from a smearing of 0.1 eV to none. PBEsol, RPBE and optB86b-vdW gave single points on the coarse mesh, with spin only where r²SCAN has moments and with those structures stretched to each one's own lattice, and take r²SCAN's correction for the mesh.", "definitions": "A solution energy is that of putting one guest atom in the crystal, and is positive where that costs energy. The guest comes from rhombohedral Sb. A removed host atom goes to a reservoir at either of two limits. Each is where the host meets that pure element (body-centred cubic W; diamond-cubic Si) or, if that comes first, where the other element's vacancies cost nothing. Each method has its own limits, which are named as in r²SCAN. These are outer bounds, which ignore antisites, the host's other compounds and any that the guest would form. A relaxation volume is by how much the defect would swell the crystal at a fixed shape (which the bulk modulus also assumes), from the cell's pressure. The strain energy is roughly what that swelling would take off the solution energy, and hasn't been taken off. A route's highest saddle includes the making of any vacancy, and so is its activation energy in equilibrium, along its easiest direction. Routes and sites that aren't listed aren't compared, and may be lower.", "known_errors": "These solution energies haven't been checked against measurements. Interstitials' barriers in compounds haven't been checked against measurements. In compounds, activation energies were on average 51% off the measured ones, and 9 of 10 were too high. That misses our mark for the values. In tests, a final mesh 1.6 times as dense moved 9 solution energies by 0.03 eV on average (0.9% of their size, and 0.06 eV at most). Cells of twice the size moved 15 solution energies by 0.05 eV on average (1.4% of their size, and 0.19 eV at most). VASP in our DFT code's place moved 9 solution energies by 0.01 eV on average (0.3% of their size, and 0.03 eV at most).", "doubts": ["Some of these results are doubtful; see the notes after them."], "host": {"name": "WSi₂", "structure": "tetragonal MoSi₂ type", "space_group": "I4/mmm (139)", "r²SCAN lattice constants, Å": [3.212, 3.212, 7.804], "r²SCAN bulk modulus, GPa": 234, "supercell": "192 sites, at least 15.03 Å from their images", "formation energy, eV per atom": {"r²SCAN": -0.31, "PBEsol": -0.45, "RPBE": -0.3, "optB86b-vdW": -0.31}, "r²SCAN mean Bader charges, e": {"W": 0.09, "Si": -0.04}, "r²SCAN chemical potentials, in eV from the pure elements'": {"W-rich": {"W": 0.0, "Si": -0.47}, "Si-rich": {"W": -0.94, "Si": 0.0}}}, "sites": {"on the W site": {"solution energy, eV": {"against pure W": {"r²SCAN": 7.59, "PBEsol": 6.8, "RPBE": 6.67, "optB86b-vdW": 6.69}, "W-rich": {"r²SCAN": 7.59, "PBEsol": 6.8, "RPBE": 6.67, "optB86b-vdW": 6.69}, "Si-rich": {"r²SCAN": 6.65, "PBEsol": 5.46, "RPBE": 5.76, "optB86b-vdW": 5.77}}, "agreement": "r²SCAN, PBEsol, RPBE and optB86b-vdW put its value against pure W from 6.67 to 7.59 eV, a spread of 12% of r²SCAN's value.", "in r²SCAN": {"guest's nearest atoms' distances, Å": {"Si": [2.74, 2.74, 2.76, 2.76, 2.77, 2.77, 2.78, 2.78, 2.79, 2.79], "W": [3.18, 3.19, 3.21, 3.22]}, "guest's Bader charge, e": 0.2, "guest's Bader volume, Å³": 17.6, "guest's moment, μB": 0.0, "relaxation volume, Å³": 14.5, "those distances in the perfect crystal, Å": {"Si": [2.61, 2.61, 2.61, 2.61, 2.61, 2.61, 2.61, 2.61, 2.61, 2.61], "W": [3.21, 3.21, 3.21, 3.21]}, "guest's distance from the site, Å": 0.02, "largest move of a host atom, Å": 0.18, "strain energy of the fixed cell, eV": 0.06, "atoms around the guest (x y z from it, Å)": "Si 0.02 0.01 2.74; Si 0.02 0.01 -2.74; Si -1.71 -1.72 1.33; Si -1.71 -1.72 -1.33; Si -1.71 1.74 1.32; Si -1.71 1.74 -1.32; Si 1.74 -1.71 1.32; Si 1.74 -1.71 -1.32; Si 1.74 1.73 -1.32; Si 1.74 1.73 1.32; W -3.18 0.01 0.00; W 0.02 -3.19 0.00; W 0.02 3.21 0.00; W 3.22 0.01 0.00"}}, "on the Si site": {"solution energy, eV": {"against pure Si": {"r²SCAN": 2.76, "PBEsol": 2.67, "RPBE": 2.7, "optB86b-vdW": 2.59}, "W-rich": {"r²SCAN": 2.29, "PBEsol": 2.0, "RPBE": 2.24, "optB86b-vdW": 2.13}, "Si-rich": {"r²SCAN": 2.76, "PBEsol": 2.67, "RPBE": 2.7, "optB86b-vdW": 2.59}}, "agreement": "r²SCAN, PBEsol, RPBE and optB86b-vdW put its value against pure Si from 2.59 to 2.76 eV, a spread of 6% of r²SCAN's value.", "in r²SCAN": {"guest's nearest atoms' distances, Å": {"W": [2.65, 2.68, 2.68, 2.68, 2.68], "Si": [2.69, 2.72, 2.72, 2.72, 2.72, 3.23, 3.23, 3.23, 3.23]}, "guest's Bader charge, e": -0.04, "guest's Bader volume, Å³": 16.4, "guest's moment, μB": 0.0, "relaxation volume, Å³": 9.5, "those distances in the perfect crystal, Å": {"Si": [2.58, 2.63, 2.63, 2.63, 2.63, 3.21, 3.21, 3.21, 3.21], "W": [2.61, 2.61, 2.61, 2.61, 2.61]}, "guest's distance from the site, Å": 0.04, "largest move of a host atom, Å": 0.11, "strain energy of the fixed cell, eV": 0.03, "atoms around the guest (x y z from it, Å)": "W 0.00 0.00 -2.65; W -1.64 -1.64 1.35; W 1.64 1.64 1.35; W 1.64 -1.64 1.35; W -1.64 1.64 1.35; Si 0.00 0.00 2.69; Si -1.67 1.67 -1.33; Si 1.67 1.67 -1.33; Si -1.67 -1.67 -1.33; Si 1.67 -1.67 -1.33; Si -3.23 0.00 0.04; Si 0.00 -3.23 0.04; Si 0.00 3.23 0.04; Si 3.23 0.00 0.04"}}, "added, as an interstitial": {"solution energy, eV": {"r²SCAN": 9.02, "PBEsol": 8.68, "RPBE": 8.53, "optB86b-vdW": 8.45}, "agreement": "r²SCAN, PBEsol, RPBE and optB86b-vdW put it from 8.45 to 9.02 eV, a spread of 6% of r²SCAN's value.", "in r²SCAN": {"form": "The guest is on a site of Si, 0.04 Å from its centre. Empty or shared site: Si (2.5 Å from the guest). An atom of Si (2.8 Å from the guest) lies off the sites, 2.23 Å from an atom of Si. An atom of Si (3.4 Å from the guest) lies off the sites, 2.2 Å from an atom of Si.", "guest's nearest atoms' distances, Å": {"W": [2.69, 2.7, 2.7, 2.71, 2.71], "Si": [2.74, 2.74, 2.76, 2.76, 2.83, 3.23, 3.24, 3.24, 3.27, 3.39]}, "guest's moment, μB": 0.0, "relaxation volume, Å³": 28.9, "atoms around the guest (x y z from it, Å)": "W 0.00 -0.02 -2.69; W 1.71 1.66 1.27; W -1.71 1.66 1.27; W -1.69 -1.70 1.26; W 1.69 -1.70 1.26; Si 1.68 1.65 -1.41; Si -1.68 1.65 -1.41; Si 1.67 -1.69 -1.40; Si -1.67 -1.69 -1.40; Si 0.00 -0.77 2.72; Si 0.00 3.23 -0.05; Si 3.24 -0.02 -0.05; Si -3.24 -0.02 -0.05; Si 0.00 -3.27 -0.05; Si 0.00 1.43 3.07", "strain energy of the fixed cell, eV": 0.24}}}, "compared": {"W-rich": {"lowest of these sites": {"r²SCAN": "Si site", "PBEsol": "Si site", "RPBE": "Si site", "optB86b-vdW": "Si site"}, "each route's highest saddle over the guest on its lowest site, eV": {"as an interstitial": {"r²SCAN": 9.71, "PBEsol": 9.64, "RPBE": 9.09, "optB86b-vdW": 9.11}, "by Si vacancies": {"r²SCAN": 1.53, "PBEsol": 1.67, "RPBE": 1.33, "optB86b-vdW": 1.45}}, "lowest of these routes": {"r²SCAN": "by Si vacancies", "PBEsol": "by Si vacancies", "RPBE": "by Si vacancies", "optB86b-vdW": "by Si vacancies"}}, "Si-rich": {"lowest of these sites": {"r²SCAN": "Si site", "PBEsol": "Si site", "RPBE": "Si site", "optB86b-vdW": "Si site"}, "each route's highest saddle over the guest on its lowest site, eV": {"as an interstitial": {"r²SCAN": 9.25, "PBEsol": 8.97, "RPBE": 8.64, "optB86b-vdW": 8.65}, "by Si vacancies": {"r²SCAN": 1.99, "PBEsol": 2.34, "RPBE": 1.79, "optB86b-vdW": 1.91}}, "lowest of these routes": {"r²SCAN": "by Si vacancies", "PBEsol": "by Si vacancies", "RPBE": "by Si vacancies", "optB86b-vdW": "by Si vacancies"}}}, "notes_on_the_results": {"doubts": ["In r²SCAN the guest and a vacancy on the Si sites still attract by 0.31 eV when 4.12 Å apart. If that comes from the cell's size, that site's solution, binding and activation energies are off by up to as much.", "The route as an interstitial has doubts, which its own record lists.", "The route by Si vacancies has doubts, which its own record lists."]}, "run_times": ["r²SCAN relaxation of the perfect supercell, in our DFT code (192 atoms): 130 s on 16 vCPUs (AMD EPYC).", "r²SCAN single points at the full cutoff, on the fine mesh with a search for lower electronic states, and on the coarse mesh, in our DFT code (192 atoms): 956 s on 32 vCPUs (AMD EPYC).", "single points in PBEsol, RPBE, optB86b-vdW, in our DFT code (192 atoms): 189 s on 8 vCPUs (AMD EPYC).", "relaxations of a reference crystal or molecule in each functional, in our DFT code, 8 runs (1 to 8 atoms): 4 to 56 s each on 8 vCPUs (AMD EPYC).", "a search for single sites' forms with the learned potential PET-OMat-S 1.0, which only proposes structures, 2 runs (192 atoms): 67 to 91 s each on 4 vCPUs (Intel Xeon).", "r²SCAN relaxations of one site, in our DFT code, 2 runs (192 atoms): 172 to 178 s each on 8 vCPUs (AMD EPYC).", "r²SCAN single points at the full cutoff, on the fine mesh with a search for lower electronic states, and on the coarse mesh, in our DFT code, 5 runs (192 to 193 atoms): 45 to 54 s each on one H100.", "single points in PBEsol, RPBE, optB86b-vdW, in our DFT code, 3 runs (192 to 193 atoms): 12 to 24 s each on one H100.", "a search for forms and paths with the learned potential PET-OMat-S 1.0, which only proposes structures, 2 runs (193 atoms): 1,693 to 1,950 s each on 8 vCPUs (AMD EPYC).", "a stretch of the search for the lowest path, which is many r²SCAN relaxations and elastic bands, in our DFT code, 3 runs (193 atoms): 671 to 816 s each on one H100.", "a search for forms and paths with the learned potential PET-MAD-S 1.6, which only proposes structures (193 atoms): 5,222 s on 8 vCPUs (AMD EPYC)."]}